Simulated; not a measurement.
{"formula": "Ca2RuOsO6", "space_group": "P2_1/m", "property": "plasma frequency and Fermi velocity", "method": {"name": "r²SCAN", "program": "The DFT code and BoltzTraP2 26.3.1", "known_error": "In our tests on 28 metals, its plasma frequencies missed the measured ones by 13% in the median and were mostly too high, most of all in the magnets Fe and FeSn, at 1.7 and 2.6 times the measured."}, "notes": ["BoltzTraP2 interpolated the bands from 14038 irreducible k-points. The sums over the Fermi surface are at 300 K, without spin–orbit coupling. The plasma frequency is Drude's, unscreened. All electrons are taken to have one mean free path λ, which isn't calculated. Correlations that make electrons heavier are left out.", "These are the figures of the magnetic order that is given, and can change much with that order.", "The remaining notes are on the crystal's structure and ground state.", "Without a U, r²SCAN can turn an insulating oxide or halide with moments into a metal.", "The magnetic orders were compared without spin–orbit coupling, which is strong on Ru and Os, and can change which is lowest.", "r²SCAN can give a metal moments that are too large, or that the real one lacks, and can choose the wrong order."], "structure": {"cell": {"a": 5.355, "b": 7.647, "c": 5.6, "beta": 90}, "sites": [["Ca", "2e", 0.0172, 0.25, 0.5653], ["Ca", "2e", 0.4835, 0.25, 0.0585], ["Ru", "2a", 0, 0, 0], ["Os", "2d", 0.5, 0, 0.5], ["O", "2e", 0.5995, 0.25, 0.4703], ["O", "2e", 0.9071, 0.25, 0.9745], ["O", "4f", 0.2, 0.0487, 0.3058], ["O", "4f", 0.3103, 0.0496, 0.794]], "relaxed_in": "r²SCAN", "starting_structure": "a calculated one from the Open Quantum Materials Database"}, "values": {"plasma_frequency_eV": 1.74, "rms_fermi_velocity_1e5_m_per_s": 3.58, "resistivity_times_mean_free_path_1e-16_ohm_m2": 63.1, "lowest_plasma_frequency_eV": 0.77, "highest_plasma_frequency_eV": 2.75, "resistivity_times_mean_free_path_along_best_axis_1e-16_ohm_m2": 26.6, "resistivity_times_mean_free_path_along_worst_axis_1e-16_ohm_m2": 263, "spin_polarisation_of_current_percent": -100}, "ground_state": {"method": "r²SCAN", "program": "dft", "energy_above_hull_meV_per_atom": 23, "magnetic_order": "ferromagnetic"}, "notes_on_the_results": {"notes": ["The plasma frequency is 2.75 eV along b, 0.99 at 2° from [101] and 0.77 along [10−1], with a root mean square of 1.74.", "The resistivity times λ is 26.6 × 10⁻¹⁶ Ω m² along b, 163 along [101] and 263 at 2° from [10−1], with a harmonic mean of 63.1.", "The mean plasma frequency is 0.01 eV for the majority spin and 1.74 eV for the minority spin, which add in squares. In these sums the two spins have 0.00 and 0.10 states per eV and atom. With one relaxation time, the current's spin polarisation is 100%, in favour of the minority spin.", "The remaining notes are on the crystal's structure and ground state.", "Spin–orbit coupling takes the ground state's density of states at the Fermi level from 0.11 to 0.16 per eV per atom."]}, "run_times": {"this_property": ["r²SCAN single point with band energies, 53 runs (20 atoms, 512 k-points, spin-polarised): from 62 s (bands at 484 k-points) to 3.2 min (bands at 460 k-points) on 16 vCPUs (Intel Xeon), summing to 1.7 h.", "BoltzTraP2, band interpolation and Boltzmann transport, 4 runs (20 atoms): from 4 s (11 bands, 104 irreducible k-points) to 17 s (12 bands, 1,884 irreducible k-points) on 4 vCPUs (Intel Xeon), summing to 31 s.", "BoltzTraP2, band interpolation and Boltzmann transport, 2 runs (20 atoms, 12 bands): 58 s (5,058 irreducible k-points) and 10 min (14,038 irreducible k-points) on 32 vCPUs.", "Together these used 34 vCPU-hours."]}}